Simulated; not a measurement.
{"material": "amorphous Zr₆₅Nb₁₉Ta₁₆", "family": "amorphous metals", "design": {"base": "Zr", "second": "Nb", "second_percent": 19, "third": "Ta", "third_percent": 16, "fourth": null, "fourth_percent": 0}, "nominal_atomic_percent": {"Nb": 19.0, "Ta": 16.0, "Zr": 65.0}, "method": "The learned potential PET-MAD-S 1.6 cooled 6 melts of about 100 atoms (starting temperature 1900 to 2300 K) at 17 to 54 K/ps, with its pressure corrected to DFT's, to 45% of their starting temperature, and then to 300 K in a few ps. r²SCAN then relaxed each glass's atoms and volume at 0 K. So fast a quench leaves more disorder than a real glass has, and the composition may really crystallise or unmix. VASP then calculated the cells in r²SCAN at one k-point, without spin. A cell counts as relaxed if no force is over 0.15 eV/Å. For the moduli, our DFT code relaxed the atoms of each cell further, to a tolerance of 0.01 eV/Å, in r²SCAN at one k-point, at VASP's volume and with spin treated as in VASP. In the cells that gave moduli, atoms moved by up to 1.09 Å, so some of the moduli are of a slightly different structure from the other values'. Our DFT code then relaxed the atoms again under each of six strains, at ±1%. A cell gives no moduli if an atom then moves by over 0.15 Å. The cells that stay elastic may be stiffer than the others. One k-point is coarse for a metal, so a finer mesh could move the moduli either way. The moduli are Voigt's averages, an upper bound. Neighbours are counted within the mean of their solid-angle shells, and their means are over the atoms. The mean bond length averages each kind of bond's median. The formation energy is from the elements' crystals and molecules, whose runs had their own cutoff and k-meshes, with no correction.", "check_against_measurements": {"summary": "Against measurements on amorphous metals, this method's mean error, and its root-mean-square error in a change, were: density 3% high and 9% (31 cases); Young's modulus 9% low and 17% (58 cases, and 2 with no value). Over amorphous materials of all sorts, they were 1% high and 2% for 50 bond lengths, and 1% high and 13% for 53 coordination numbers. No formation energy or thermal conductivity was compared. Magnetisations were compared almost only for alloys rich in Fe, Co and Ni. The spins start parallel, so a dilute alloy can keep a moment here and really be no ferromagnet, as Co₄₅Y₅₅ did, with 0.12 T. Moduli for which DFT relaxed the atoms under strain, as here, weren't compared with measurements. In those that were, a learned potential proposed how the atoms shift, which relaxes them less fully, and so gives stiffer values. So this record's method is probably further below measured moduli, on average, than that comparison shows.", "properties": {"density": {"bar": "missed, with an error in a change of 9%, against a bar of 5.5% and 80% for predicting no change", "least_change_taken_as_resolved": "10%"}, "Young's modulus": {"bar": "unchecked", "least_change_taken_as_resolved": "22%"}}}, "density_g_per_cm3": {"mean": 8.165, "standard_error": 0.018, "cells": 5}, "youngs_modulus_gpa": {"mean": 58.465, "standard_error": 2.495, "cells": 4}, "mean_coordination": {"mean": 12.471, "standard_error": 0.03, "cells": 5}, "mean_bond_length_angstrom": {"mean": 3.137, "standard_error": 0.003, "cells": 5}, "formation_energy_ev_per_atom": {"mean": 0.163, "standard_error": 0.004, "cells": 5}, "reuss_lower_bound_on_youngs_modulus_gpa": 52.169, "neighbours": {"Nb": {"Nb": {"number": 1.915, "median_distance_angstrom": 2.877}, "Ta": {"number": 1.851, "median_distance_angstrom": 2.942}, "Zr": {"number": 8.096, "median_distance_angstrom": 3.106}}, "Ta": {"Nb": {"number": 2.175, "median_distance_angstrom": 2.942}, "Ta": {"number": 1.625, "median_distance_angstrom": 2.892}, "Zr": {"number": 8.188, "median_distance_angstrom": 3.083}}, "Zr": {"Nb": {"number": 2.356, "median_distance_angstrom": 3.106}, "Ta": {"number": 2.028, "median_distance_angstrom": 3.083}, "Zr": {"number": 8.384, "median_distance_angstrom": 3.235}}}, "notes_on_the_results": {"remarks": ["4 of the 6 melts showed Bragg peaks at first, and ended amorphous only when cooled again, faster.", "Cell 4 is left out, as its Bragg peaks after relaxation show that it has partly crystallised.", "Cell 6 gave no elastic constants. An atom moved by over 0.15 Å under a strain of 1%, which doesn't count as elastic."]}, "run_times": ["tight r²SCAN relaxation in our DFT code, 5 runs (97 to 103 atoms): 36 to 226 s each on 16 vCPUs (AMD EPYC).", "r²SCAN relaxations in our DFT code at a strain of each sign, 26 runs (97 to 103 atoms): 62 to 162 s each on 16 vCPUs (AMD EPYC, Intel Xeon)."]}